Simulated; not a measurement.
{"formula": "LiFe(SeO3)2", "space_group": "I-42d", "property": "piezoelectric response", "method": {"name": "r²SCAN+U (U = 2.5 eV on Fe), from the Berry phases and stresses of strained cells, the Born charges and the vibrations at Γ, at 0 K, with those charges from Berry phases, and with the electronic permittivity in HSE06, in its magnetic order", "program": "dft", "known_error": "In our tests of r²SCAN on three crystals like wurtzite, d₃₃ was 2 to 20% from the measured one, and a soft crystal's coefficients, or those whose electrons' and atoms' parts largely cancel, can be much further off; none of those tests was on a magnet."}, "notes": ["Perturbation theory here doesn't take r²SCAN with spin, so the electronic permittivity, on which k² and g rest in part, is HSE06's. In our tests HSE06's electronic permittivity was 5% below the measured one in MnO, and 7 to 25% below PBEsol+U's in four oxides.", "The coefficients are the independent ones of one domain, in Voigt's notation, with x along a and y in the plane of a and b. e is for a held strain, and d for a free crystal. Both change sign in the inverted crystal.", "The remaining notes are on the crystal's structure and ground state.", "In our tests on oxides, the gap in r²SCAN with a U missed measured ones by 0.5 eV on average, and was about as often too wide as too narrow.", "r²SCAN+U can choose the wrong magnetic order, or give one to a crystal that really has none."], "values": {"largest_longitudinal_e_C_per_m2": 0.11, "largest_longitudinal_d_pC_per_N": 2.0, "largest_shear_d_pC_per_N": 7.1, "size_of_hydrostatic_d_pC_per_N": 0.0, "largest_longitudinal_g_mV_m_per_N": 25.7, "largest_thickness_coupling_k2_percent": 0.2, "largest_shear_thickness_coupling_k2_percent": 1.6, "largest_clamped_film_e31f_C_per_m2": 0.19, "largest_harvesting_figure_GPa": 0.46, "e_C_per_m2": {"e14": -0.16, "e36": 0.04}, "d_pC_per_N": {"d14": -7.1, "d36": 3.9}, "elastic_constants_GPa": {"C11": 116, "C12": 20.9, "C13": 17.2, "C33": 76.2, "C44": 23.1, "C66": 10.2}}, "structure": {"cell": {"a": 10.696, "c": 9.999}, "sites": [["Li", "8d", 0.0648, 0.25, 0.125], ["Fe", "8d", 0.7886, 0.25, 0.125], ["Se", "16e", 0.0541, 0.7253, 0.8403], ["O", "16e", 0.0701, 0.7094, 0.2543], ["O", "16e", 0.0814, 0.2084, 0.7901], ["O", "16e", 0.1592, 0.6828, 0.4949]], "relaxed_in": "r²SCAN+U (U = 2.5 eV on Fe)", "starting_structure": "a calculated one from the Materials Project"}, "ground_state": {"method": "r²SCAN+U", "program": "dft", "energy_above_hull_meV_per_atom": 0, "magnetic_order": "antiferromagnetic"}, "notes_on_the_results": {"notes": ["The longitudinal e is largest in size along (x, y, z) = (0.58, 0.58, 0.58), at −0.11 C/m². Of that, +0.08 comes from the electrons with the atoms held, and −0.19 from the atoms' shifts, to which the vibration at 135 cm⁻¹ (61% Se and 33% O, by kinetic energy) gives −0.11.", "A plate's most nearly longitudinal thickness vibration has a coupling k² of up to 0.2%, with the plate's normal along (x, y, z) = (0.56, 0.56, 0.61). Along it, the static permittivity with the cell held is 8.7, and the stiffness against stretching is 71 GPa. A shear thickness vibration's k² is up to 1.6%, with the normal along the lattice's [110]. Its motion is along (x, y, z) = (0.00, 0.00, 1.00), with an e of 0.16 C/m² in size and a stiffness at zero field of 23.1 GPa. The static permittivity along that normal is 8.2.", "In a film that its substrate holds in the plane, the transverse coefficient e₃₁,f, which is the charge on its faces for a stretch in the plane, is up to 0.19 C/m² in size, with the film's normal along (x, y, z) = (0.29, 0.87, 0.41). With that normal, e₃₁,f is +0.19 C/m² for a stretch along (x, y, z) = (−0.69, −0.11, 0.72), against −0.05 for one across that. Of the +0.19, −0.04 comes from the electrons with the atoms held, and +0.23 from the atoms' shifts, to which the vibration at 135 cm⁻¹ (61% Se and 33% O, by kinetic energy) gives +0.16. The harvesting figure e₃₁,f²/ε is up to 0.46 GPa, with the normal along (x, y, z) = (0.28, 0.88, 0.38), where the film's relative permittivity is 8.4.", "In size, the largest longitudinal d is 2.0 pC/N, along (x, y, z) = (0.58, 0.58, 0.58). The largest voltage coefficient g of a plate with electrodes on its faces, which is d over the free crystal's permittivity, both along its normal, is 25.7 mV m/N, along (x, y, z) = (0.59, 0.59, 0.56). The largest shear coefficient of any cut is 7.1 pC/N in size, with the field along a, and the shear in the plane normal to the field. The crystal isn't polar, so an equal pressure on all sides gives no polarisation.", "For comparison, the crystal was relaxed again and calculated wholly in PBEsol, with a U of 3.5 eV on Fe. Its volume there is the same. Its gap on the k-mesh is then 2.23 eV. That gives a largest longitudinal e of 0.12 C/m² and d of 2.7 pC/N. That relaxation, and any run in PBEsol with phonons or Berry phases, count in this record's times, but not in its values."]}, "run_times": {"this_property": ["r²SCAN+U finite-difference Γ-point phonons with their ground state (40 atoms, 3×3×3 k-mesh, spin-polarised): 27 min on 16 vCPUs (Intel Xeon).", "r²SCAN+U single point with Berry-phase polarisation, 36 runs (40 atoms, spin-polarised): from 40 s to 3.6 min (both of those: 4×4×4 k-mesh) on 16 vCPUs (Intel Xeon), summing to 71 min.", "HSE06 single point (40 atoms, 2×2×2 k-mesh, spin-polarised): 2.6 min on 16 vCPUs (Intel Xeon).", "HSE06 DFPT permittivity and Born charges with their ground state (40 atoms, 2×2×2 k-mesh, further k-points of its own for the field's response, spin-polarised): 11 min on 32 vCPUs (Intel Xeon).", "PBEsol+U single point (40 atoms, 3×3×3 k-mesh, spin-polarised): 74 s on 4 vCPUs (Intel Xeon).", "PBEsol+U single point (40 atoms, 4×4×4 k-mesh, spin-polarised): 54 s on 16 vCPUs (Intel Xeon).", "PBEsol+U relaxation (40 atoms, 3×3×3 k-mesh, spin-polarised, 6 steps): 60 s on 16 vCPUs (Intel Xeon).", "PBEsol+U single point with band energies, 2 runs (40 atoms, 4×4×4 k-mesh, spin-polarised): 65 s (bands at 22 k-points) and 2.1 min (bands at 37 k-points) on 16 vCPUs (Intel Xeon).", "PBEsol+U DFPT Γ-point phonons, permittivity and Born charges with their ground state (40 atoms, 3×3×3 k-mesh, further k-points of its own for the field's response, spin-polarised): 10 min on 16 vCPUs (Intel Xeon).", "PBEsol+U single point with Berry-phase polarisation (40 atoms, 3×3×3 k-mesh, spin-polarised): 76 s on 4 vCPUs (Intel Xeon).", "PBEsol+U single point with Berry-phase polarisation, 4 runs (40 atoms, 3×3×3 k-mesh, spin-polarised): 21 to 36 s each on 16 vCPUs (Intel Xeon), summing to 2.0 min.", "Together these used 38 vCPU-hours."]}}